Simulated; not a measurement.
{"material": "amorphous SiO₂/largely crystalline HfO₂ with an oxide layer of 75% Ta and 25% Ca", "family": "dipole layers between amorphous silica and largely crystalline hafnia", "design": {"dopant": "Ca", "codopant": "Ta", "share": 75}, "added_cations_1e14_per_cm2": {"Ca": 1.81, "Ta": 5.44}, "method": "Learned potentials made this structure. NEP89 quenched the two films, and PET-MAD relaxed them, and then, with every mass set to 25 u, melted the middle of the stack at 5000 K, held it at 3200 K for 4.5 ps, cooled it to 1400 K in 9 ps and then to 100 K, and relaxed it. r²SCAN at 500 eV (PAW, Γ point, dipole correction) then relaxed it for up to 12 steps, towards 0.12 eV/Å. Atoms tagged 0 stayed where the potentials put them, and those tagged 2 moved as one body. The undoped stacks' and crystalline oxides' values were calculated beforehand in the DFT code, with the same PAW files. A threshold shift is the vacuum step of a blank, which is the same stack with a layer of HfO₂, less this stack's.", "check_against_measurements": "This method missed its check: for six elements, differences between mean shifts were 0.32 V off, where 0.25 was allowed and predicting no change gives 0.44. That supports a large change's direction, and not its size. The other quantities are unchecked. No measured shift was compared for Ca.", "limits": "There is no silicon channel, gate metal or fixed charge, and the layer was put at the interface by hand. The potentials have no explicit long-range electrostatics. PET-MAD's energies favour large dipoles more than r²SCAN's do, so it probably exaggerates differences between layers. The slab's free faces can set its gap. The melt's height is fixed by an assumed volume for each oxide, which the added thickness mostly repeats.", "note": "This is one small glass. Its step scatters from glass to glass by 0.6 to 1.2 V, depending on the layer, so only the mean of many is a prediction. A state's shares are as the DFT code divides it among the atoms, and another division would give other shares.", "zero_of_the_shifts": "The blank only adds HfO₂ to HfO₂, which should shift nothing, yet its vacuum step lies 0.26 ± 0.05 V from that of the stack with no layer, for an unknown cause. So the zero of these shifts is unsure by about that much, and those from the blank were mostly more negative than the measured ones.", "threshold_shift_of_all_cells_V": {"mean": -0.268, "standard_error": 0.07, "cells": 128, "mean_from_the_stack_with_no_layer": -0.003}, "r2SCAN": {"vacuum_step_hafnia_less_silica_eV": -1.743, "slab_gap_eV": 3.921, "highest_filled_state_shares": {"O": 0.94, "Si": 0.04, "Hf": 0.0, "Ta": 0.01, "Ca": 0.02}, "lowest_empty_state_shares": {"O": 0.39, "Si": 0.0, "Hf": 0.58, "Ta": 0.03, "Ca": 0.0}, "threshold_shift_V": 0.321, "largest_force_left_eV_per_angstrom": 0.096, "dopants": {"Ca": {"effective_coordination_number": 4.83, "oxygen_bond_angstrom": 2.351, "share_of_its_oxygens_on_Si": 0.36, "share_of_its_oxygens_on_Hf": 0.64}, "Ta": {"effective_coordination_number": 4.79, "oxygen_bond_angstrom": 1.911, "share_of_its_oxygens_on_Si": 0.36, "share_of_its_oxygens_on_Hf": 0.32}}, "Si_O_Si_bridges": 42, "oxygens_on_one_Si": 12, "O_O_bonds": 0}, "structure_from_the_learned_potentials": {"cell_angstrom": [10.5, 10.5, 30.0], "elements": "O O Si O O O O O O Si Si O Si Si Si O O O Si O O O Si O O O Si Si O O Si O O O Si O Si O O Si O O O O O Si O Si O Si Si O O Si Si Si O O O O O Si O O O O Si Si O O O O Hf Hf O Hf O O Hf O Hf O O Hf Hf O Hf O Hf O O O O O O Hf O O O O O Hf O Hf O O Hf Hf O O Hf O O O O O O O O O Hf O O O O Hf O O Hf Hf Hf O O Hf O Hf Hf O O O O O Hf O Ta Ca O O O Ca Ta Ta O O Ta Ta O O O O O O O O Ta O O O O", "tags": "1000010001111101010001000001111010010001110111011001110010010001001010101112121211112221212222111111221111212121222121221211221211112222222211221111111111111111111111111", "positions_angstrom": [[5.627, 4.542, 10.414], [2.27, 1.735, 8.593], [4.449, 5.534, 6.395], [8.019, 7.15, 5.403], [8.524, 3.012, 6.627], [0.215, 4.806, 10.723], [5.318, 6.712, 5.654], [0.569, 9.319, 8.843], [6.514, 10.289, 7.893], [2.947, 0.787, 9.692], [3.1, 6.166, 11.687], [5.794, 8.541, 9.884], [10.001, 1.232, 12.191], [2.141, 0.749, 12.517], [6.81, 8.898, 8.71], [5.213, 2.406, 14.769], [5.598, 1.404, 6.03], [8.332, 9.031, 9.331], [6.651, 0.181, 6.295], [6.735, 7.722, 7.6], [9.37, 0.597, 8.046], [3.589, 1.423, 12.783], [8.494, 4.187, 7.74], [1.124, 5.967, 8.518], [9.398, 8.479, 7.094], [2.342, 7.92, 7.372], [1.857, 1.486, 7.005], [9.644, 3.621, 10.374], [4.331, 1.375, 10.246], [0.006, 3.694, 14.598], [6.845, 4.638, 11.538], [7.057, 4.287, 8.44], [9.774, 2.851, 17.021], [2.818, 5.676, 6.301], [5.484, 4.293, 8.785], [8.754, 1.847, 13.02], [4.62, 2.615, 6.528], [8.17, 0.663, 5.858], [8.886, 5.684, 7.324], [5.335, 8.465, 11.431], [2.085, 9.734, 13.174], [6.619, 8.481, 12.403], [1.88, 10.378, 6.773], [4.357, 7.167, 11.637], [10.124, 2.191, 10.876], [1.41, 5.664, 10.074], [4.791, 5.529, 7.99], [9.288, 3.715, 15.721], [4.536, 9.806, 11.794], [1.972, 9.331, 8.007], [1.638, 6.504, 7.052], [8.2, 3.982, 10.951], [0.884, 1.57, 13.066], [7.258, 7.237, 13.23], [9.27, 1.555, 6.723], [6.573, 7.714, 5.981], [1.673, 6.963, 11.119], [0.367, 1.914, 6.446], [4.869, 4.063, 5.795], [6.428, 3.878, 12.889], [4.868, 2.918, 8.129], [9.285, 6.987, 6.441], [3.149, 9.836, 8.998], [7.312, 6.121, 12.025], [9.59, 3.572, 8.768], [6.321, 9.27, 5.508], [4.776, 0.919, 11.742], [9.541, 9.507, 8.35], [1.948, 0.562, 10.929], [3.066, 2.214, 6.208], [2.917, 5.099, 10.415], [0.346, 6.641, 6.05], [6.468, 1.409, 18.919], [8.501, 4.344, 20.47], [10.05, 0.63, 20.965], [3.098, 0.729, 23.06], [7.936, 8.076, 19.566], [8.348, 9.821, 22.581], [4.626, 9.736, 20.381], [6.597, 7.416, 24.595], [9.871, 1.887, 18.712], [5.532, 2.644, 20.104], [10.374, 8.684, 20.141], [6.546, 6.59, 19.164], [10.098, 5.977, 23.071], [3.094, 4.603, 24.545], [8.352, 3.312, 24.168], [3.101, 5.882, 20.972], [4.85, 8.564, 24.165], [8.037, 2.712, 19.436], [1.35, 7.093, 22.779], [4.847, 1.847, 22.774], [4.849, 7.095, 22.777], [3.096, 9.853, 24.528], [10.02, 5.797, 20.953], [8.548, 9.754, 20.497], [6.936, 0.906, 16.963], [8.403, 5.59, 18.92], [5.125, 7.818, 19.945], [4.974, 5.252, 16.089], [10.097, 7.415, 24.594], [3.098, 5.976, 23.071], [3.117, 0.513, 20.976], [1.378, 4.692, 20.464], [5.138, 10.41, 18.655], [10.384, 3.408, 19.992], [6.597, 5.979, 23.068], [1.355, 10.185, 20.312], [10.102, 2.162, 24.588], [2.809, 3.468, 20.027], [8.348, 8.567, 24.166], [3.68, 7.806, 14.656], [8.353, 4.571, 22.588], [1.352, 1.847, 22.769], [1.344, 9.818, 22.581], [6.633, 0.183, 20.8], [6.6, 9.859, 24.537], [9.584, 7.792, 17.268], [4.854, 9.82, 22.582], [10.103, 4.605, 24.546], [3.295, 6.986, 19.085], [3.098, 2.159, 24.595], [6.646, 5.384, 20.889], [9.87, 10.193, 11.929], [4.844, 4.569, 22.589], [4.848, 3.312, 24.17], [7.91, 3.064, 15.168], [6.599, 4.606, 24.539], [4.573, 4.228, 20.488], [9.896, 7.051, 19.066], [9.992, 6.946, 15.434], [4.792, 5.451, 18.901], [8.347, 7.096, 22.777], [10.1, 0.728, 23.062], [6.598, 2.165, 24.591], [1.348, 8.562, 24.166], [6.598, 0.73, 23.063], [3.101, 7.413, 24.597], [10.098, 9.857, 24.536], [8.35, 1.846, 22.775], [8.486, 0.272, 18.783], [4.825, 2.271, 17.332], [1.351, 3.311, 24.167], [1.348, 4.567, 22.586], [2.516, 9.187, 14.926], [0.036, 8.236, 12.362], [0.374, 6.279, 13.621], [6.57, 7.162, 17.256], [0.968, 0.718, 18.715], [7.743, 9.187, 17.172], [5.438, 0.566, 15.902], [5.162, 7.23, 15.942], [2.762, 8.781, 19.79], [6.232, 1.432, 12.023], [1.444, 4.919, 14.414], [7.058, 2.21, 13.648], [3.429, 0.117, 15.721], [1.32, 6.19, 19.01], [9.041, 5.294, 15.983], [3.712, 7.462, 17.239], [6.574, 0.466, 14.416], [5.675, 9.173, 16.021], [2.671, 3.61, 15.389], [0.814, 8.635, 15.346], [4.388, 3.515, 16.002], [8.679, 7.644, 13.917], [1.263, 5.895, 15.94], [6.243, 6.837, 14.41], [2.867, 5.396, 13.08]]}, "structure_after_r2SCAN": {"cell_angstrom": [10.5, 10.5, 30.0], "elements": "O O Si O O O O O O Si Si O Si Si Si O O O Si O O O Si O O O Si Si O O Si O O O Si O Si O O Si O O O O O Si O Si O Si Si O O Si Si Si O O O O O Si O O O O Si Si O O O O Hf Hf O Hf O O Hf O Hf O O Hf Hf O Hf O Hf O O O O O O Hf O O O O O Hf O Hf O O Hf Hf O O Hf O O O O O O O O O Hf O O O O Hf O O Hf Hf Hf O O Hf O Hf Hf O O O O O Hf O Ta Ca O O O Ca Ta Ta O O Ta Ta O O O O O O O O Ta O O O O", "tags": "1000010001111101010001000001111010010001110111011001110010010001001010101112121211112221212222111111221111212121222121221211221211112222222211221111111111111111111111111", "positions_angstrom": [[5.609, 4.553, 10.414], [2.27, 1.735, 8.593], [4.449, 5.534, 6.395], [8.019, 7.15, 5.403], [8.524, 3.012, 6.627], [0.188, 4.788, 10.727], [5.318, 6.712, 5.654], [0.569, 9.319, 8.843], [6.514, 10.289, 7.893], [2.905, 0.777, 9.711], [2.996, 6.175, 11.74], [5.818, 8.521, 9.913], [9.875, 1.217, 12.212], [2.015, 0.695, 12.524], [6.81, 8.898, 8.71], [5.088, 2.44, 14.845], [5.598, 1.404, 6.03], [8.334, 9.022, 9.328], [6.651, 0.181, 6.295], [6.735, 7.722, 7.6], [9.37, 0.597, 8.046], [3.473, 1.339, 12.83], [8.494, 4.187, 7.74], [1.124, 5.967, 8.518], [9.398, 8.479, 7.094], [2.342, 7.92, 7.372], [1.857, 1.486, 7.005], [9.589, 3.633, 10.38], [4.26, 1.393, 10.306], [-0.165, 3.71, 14.72], [6.785, 4.639, 11.579], [7.057, 4.287, 8.44], [9.524, 2.899, 17.174], [2.818, 5.676, 6.301], [5.484, 4.293, 8.785], [8.641, 1.81, 13.083], [4.62, 2.615, 6.528], [8.17, 0.663, 5.858], [8.886, 5.684, 7.324], [5.264, 8.436, 11.435], [1.911, 9.694, 13.218], [6.484, 8.463, 12.489], [1.88, 10.378, 6.773], [4.281, 7.142, 11.651], [9.991, 2.189, 10.909], [1.373, 5.658, 10.08], [4.791, 5.529, 7.99], [9.108, 3.744, 15.834], [4.416, 9.757, 11.756], [1.972, 9.331, 8.007], [1.638, 6.504, 7.052], [8.17, 4.08, 10.967], [0.772, 1.55, 13.06], [7.078, 7.238, 13.377], [9.27, 1.555, 6.723], [6.573, 7.714, 5.981], [1.583, 6.963, 11.132], [0.367, 1.914, 6.446], [4.869, 4.063, 5.795], [6.342, 3.801, 12.875], [4.868, 2.918, 8.129], [9.285, 6.987, 6.441], [3.149, 9.836, 8.998], [7.176, 6.097, 12.196], [9.59, 3.572, 8.768], [6.321, 9.27, 5.508], [4.666, 0.866, 11.79], [9.541, 9.507, 8.35], [1.875, 0.529, 10.926], [3.066, 2.214, 6.208], [2.861, 5.095, 10.474], [0.346, 6.641, 6.05], [6.101, 1.484, 19.078], [8.128, 4.42, 20.658], [9.666, 0.7, 21.171], [2.709, 0.786, 23.262], [7.571, 8.176, 19.708], [7.959, 9.878, 22.784], [4.247, 9.817, 20.572], [6.208, 7.473, 24.797], [9.517, 1.979, 18.896], [5.155, 2.745, 20.233], [9.991, 8.758, 20.334], [6.171, 6.672, 19.366], [9.709, 6.034, 23.274], [2.705, 4.66, 24.747], [7.962, 3.369, 24.37], [2.717, 5.98, 21.16], [4.46, 8.621, 24.368], [7.67, 2.811, 19.586], [0.96, 7.15, 22.981], [4.458, 1.904, 22.977], [4.46, 7.152, 22.979], [2.707, 9.91, 24.73], [9.645, 5.874, 21.152], [8.172, 9.84, 20.691], [6.651, 0.944, 17.131], [8.034, 5.672, 19.124], [4.747, 7.902, 20.138], [4.68, 5.297, 16.198], [9.708, 7.472, 24.796], [2.709, 6.033, 23.274], [2.731, 0.573, 21.182], [1.01, 4.786, 20.661], [4.794, 10.48, 18.856], [10.01, 3.505, 20.167], [6.208, 6.036, 23.271], [0.98, 10.248, 20.503], [9.713, 2.219, 24.79], [2.43, 3.536, 20.292], [7.959, 8.624, 24.368], [3.464, 7.82, 14.776], [7.964, 4.628, 22.791], [0.963, 1.904, 22.972], [0.955, 9.876, 22.783], [6.256, 0.28, 21.005], [6.211, 9.916, 24.74], [9.316, 7.807, 17.419], [4.464, 9.877, 22.784], [9.714, 4.662, 24.748], [2.934, 7.079, 19.226], [2.709, 2.216, 24.797], [6.268, 5.465, 21.089], [9.762, 10.179, 11.93], [4.455, 4.626, 22.791], [4.458, 3.369, 24.372], [7.76, 3.07, 15.236], [6.21, 4.663, 24.742], [4.197, 4.313, 20.687], [9.533, 7.121, 19.253], [9.822, 6.987, 15.574], [4.42, 5.533, 19.095], [7.958, 7.153, 22.979], [9.711, 0.785, 23.264], [6.209, 2.222, 24.793], [0.959, 8.62, 24.368], [6.209, 0.787, 23.265], [2.712, 7.47, 24.8], [9.708, 9.914, 24.739], [7.96, 1.904, 22.977], [8.129, 0.358, 18.988], [4.549, 2.307, 17.411], [0.962, 3.368, 24.37], [0.959, 4.624, 22.788], [2.318, 9.225, 15.005], [-0.155, 8.185, 12.368], [0.184, 6.316, 13.719], [6.266, 7.189, 17.45], [0.593, 0.793, 18.923], [7.459, 9.214, 17.383], [5.241, 0.588, 15.976], [4.91, 7.252, 16.089], [2.392, 8.874, 19.928], [6.124, 1.329, 12.131], [1.262, 4.948, 14.484], [6.945, 2.176, 13.717], [3.24, 0.173, 15.744], [0.957, 6.272, 19.184], [8.866, 5.325, 16.094], [3.448, 7.533, 17.392], [6.442, 0.459, 14.549], [5.442, 9.204, 16.166], [2.49, 3.592, 15.388], [0.642, 8.679, 15.515], [4.182, 3.529, 16.05], [8.495, 7.657, 14.069], [1.09, 5.903, 16.026], [6.045, 6.899, 14.568], [2.702, 5.445, 13.142]]}, "run_times": ["melt and quench of 2 cells with the learned potential PET-MAD, 64 runs (169 atoms): 2,121 to 4,996 s each on 4 vCPUs (AMD EPYC, Intel Xeon).", "r²SCAN relaxation, 128 runs (169 atoms): 104 to 1,045 s each on 16 vCPUs (AMD EPYC, Intel Xeon).", "HSE06 single point, 4 runs (169 atoms): 406 to 755 s each on 16 vCPUs (AMD EPYC)."]}